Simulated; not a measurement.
{"formula": "HgZnS2", "space_group": "Cm", "property": "point defect", "of": {"defect": "interstitial Hg"}, "method": {"name": "r²SCAN supercell at one k-point, searched from several starting structures in PBEsol, corrected for its size, and set against HSE06's band edges", "program": "VASP 6.6.1, with our DFT code for the band edges and the permittivity, and pydefect 0.10.1 for the correction"}, "notes": ["Charges from +2 to 0 were calculated, in a supercell of 48 atoms whose images lie 10.6 Å apart. There, at one mean-value k-point, away from Γ, VASP relaxed seven defect structures with PBEsol, and then, with r²SCAN, the best at each charge that the defect held. A relaxation stops, often at its first step in the second functional, once it is predicted to gain under 4 meV more in the first or 8 meV in the second, and that gain is counted. One that runs out of steps may have up to 50 meV left. The size correction (after Kumagai and Oba) uses a static permittivity of 12.5 to 16.0 by axis.", "Only its likeliest places were calculated, so a lower one may have been missed. Only the nearest neighbours are listed, so longer bonds may be left out."], "caution": "Some of these results are doubtful; see the notes after them.", "structure": {"cell": {"a": 13.21, "b": 3.96, "c": 6.98, "beta": 99.4}, "sites": [["Hg", "2a", 0, 0, 0], ["Hg", "2a", 0.2428, 0, 0.7271], ["Zn", "2a", 0.4916, 0, 0.4785], ["Zn", "2a", 0.7483, 0, 0.2392], ["S", "2a", 0.1968, 0, 0.0686], ["S", "2a", 0.4386, 0, 0.7799], ["S", "2a", 0.6703, 0, 0.5165], ["S", "2a", 0.9279, 0, 0.317]], "relaxed_in": "r²SCAN", "starting_structure": "a calculated one from the Alexandria database"}, "values": {"host_band_gap_eV": 1.52, "stable_charges": [2, 1, 0], "further_charges_may_be_stable": true, "transition_levels": [{"charges": "+2/+1", "above_valence_band_eV": 1.49, "below_conduction_band_eV": 0.03, "kind": "shallow donor"}, {"charges": "+1/0", "above_valence_band_eV": 1.51, "below_conduction_band_eV": 0.01, "kind": "shallow donor"}], "formation_energy_with_fermi_level_at_valence_band_top_eV": {"+2": -0.46, "+1": 1.02, "0": 2.54}, "formation_energy_with_fermi_level_in_mid_gap_eV": 1.06, "growth_for_these_energies": {"favours_the_defect": "most", "chemical_potentials_from_elements_at_0_K_eV": {"Hg": 0.0}, "in_equilibrium_with": ["the phases into which the crystal would decompose, in its place", "elemental Hg"]}, "opposite_growth": {"chemical_potentials_from_elements_at_0_K_eV": {"Hg": -0.48}, "in_equilibrium_with": ["the phases into which the crystal would decompose, in its place", "elemental S", "solid HgS from the Materials Project"], "adds_to_formation_energy_eV": 0.48}}, "ground_state": {"method": "r²SCAN", "program": "our DFT code", "energy_above_hull_meV_per_atom": 29, "magnetic_order": "none"}, "notes_on_the_results": {"notes": ["Aligned by the mean electrostatic potential, HSE06's valence-band top lies 0.38 eV below r²SCAN's, and its conduction-band bottom 0.24 eV above r²SCAN's, whose gap is 0.90 eV with the supercell's settings. These values leave out spin–orbit coupling, which hardly changes the ground state's gap. Unless it is said below, a deep level stays put while those edges move, so its depth changes by that edge's shift.", "The level (+2/+1) is shallow: no deeper state of its electron was found by a search that began in PBEsol, and a hydrogen-like model with a calculated band mass of 0.13 free-electron masses binds it by roughly 0.035 eV. The level (+1/0) is shallow: no deeper state of its electron was found by a search that began in PBEsol, and a hydrogen-like model with a calculated band mass of 0.13 free-electron masses binds it by under 0.01 eV.", "At a charge of +2, it has 2 S at 2.33 Å, and one Hg atom has moved 1.3 Å away from it.", "At a charge of 0 it or the atoms near it can rearrange, but the best such structure that was found misses being stable by 0.55 eV where it comes nearest: it has 4 S at 2.78 to 2.85 Å, 2 Zn at 2.84 to 2.94 Å and 4 Hg at 2.87 to 2.97 Å.", "These energies put the crystal 29 meV per atom above its competing phases of other formulas, which is within the functional's error, so it is taken as level with them, which narrows the chemical potentials' range or fixes them.", "No run was made at a negative charge, since the search stops where PBEsol shows no level of the defect's own for more electrons, so such a state isn't ruled out.", "With the Fermi level less than 0.23 eV above the valence-band top its energy is below zero, so it would form until it had pushed the Fermi level back.", "The remaining notes are on the crystal's structure and ground state.", "Without spin–orbit coupling, a narrow gap in r²SCAN of a compound of Sb, Te, Hg or Tl can be too wide as well as too narrow."], "on_the_method": {"known_error": "This sort of defect wasn't checked systematically, but donors' levels deeper than 0.1 eV were 0.4 eV from measured ones on average, and anion vacancies' 0.6 eV; formation energies were 0.5 eV off for Schottky and Frenkel pairs, nearly all in halides, and a like calculation of neutral oxygen vacancies was 0.8 eV off."}}, "run_times": {"this_property": ["Our DFT code, r²SCAN single point (8 atoms, 60 k-points): 12 s on 4 vCPUs (Intel Xeon).", "Our DFT code, HSE06 single point (8 atoms, 80 k-points): 56 s on 16 vCPUs (Intel Xeon).", "Our DFT code, r²SCAN single point with band energies (8 atoms, 135 k-points, bands at 4 k-points): 21 s on 4 vCPUs (Intel Xeon).", "Our DFT code, r²SCAN DFPT Γ-point phonons, permittivity and Born charges with their ground state (8 atoms, 128 k-points, further k-points of its own for the field's response): 67 s on 16 vCPUs (AMD EPYC).", "pydefect, finite-size charge corrections, 11 runs: 2 to 4 s each on 4 vCPUs, summing to 28 s.", "Its runs, timed or not, include those on the perfect crystal, and any on an element, but not those behind its hull of competing phases."]}}